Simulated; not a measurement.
{"formula": "ScMnCu4Zn2", "space_group": "P4/mmm", "property": "electric field gradients and quadrupole couplings", "method": {"name": "r²SCAN", "program": "dft", "known_error": "In our tests on 74 crystals, none a known magnet or with a U, 83 quadrupole couplings lay typically 10% from the measured ones, but small ones can be far off, and in four salts with nearly degenerate d orbitals Fe's Mössbauer splittings were mostly 1.6 to 3 times too large."}, "notes": ["The gradients are for atoms at rest. Vzz is the tensor's principal value of largest size. A coupling is the size of eQVzz/h, for the isotope's tabulated quadrupole moment Q (Stone, IAEA, INDC(NDS)-0833, 2021). A site's number counts its element's sites in the structure's order.", "The gradients are those of the magnetic state, whose order, uneven filling of the orbitals or slight distortion can give a site a gradient or an asymmetry that the structure's symmetry forbids. Where it makes a site's atoms differ, the largest is given. An NQR line leaves out the hyperfine field of that order, which would split it.", "The remaining notes are on the crystal's structure and ground state.", "r²SCAN can give a metal moments that are too large, or that the real one lacks, and can choose the wrong order."], "caution": "Some of these results are doubtful; see the notes after them.", "structure": {"cell": {"a": 4.272, "c": 5.969}, "sites": [["Sc", "1a", 0, 0, 0], ["Mn", "1d", 0.5, 0.5, 0.5], ["Cu", "4i", 0, 0.5, 0.2665], ["Zn", "1b", 0, 0, 0.5], ["Zn", "1c", 0.5, 0.5, 0]], "relaxed_in": "r²SCAN", "starting_structure": "a calculated one from the Open Quantum Materials Database"}, "values": {"sites": {"Sc": {"Vzz_1e21_V_per_m2": -0.35, "asymmetry": 0.0, "isotope": "45Sc", "quadrupole_coupling_size_MHz": 1.85, "highest_NQR_line_MHz": 0.396}, "Mn": {"Vzz_1e21_V_per_m2": 1.09, "asymmetry": 0.0, "isotope": "55Mn", "quadrupole_coupling_size_MHz": 8.72, "highest_NQR_line_MHz": 2.62}, "Cu": {"Vzz_1e21_V_per_m2": 1.06, "asymmetry": 0.61, "Vzz_axis": "at right angles to c", "isotope": "63Cu", "quadrupole_coupling_size_MHz": 5.62, "highest_NQR_line_MHz": 2.98}, "Zn1": {"Vzz_1e21_V_per_m2": -0.88, "asymmetry": 0.0, "isotope": "67Zn", "quadrupole_coupling_size_MHz": 2.59, "highest_NQR_line_MHz": 0.778}, "Zn2": {"Vzz_1e21_V_per_m2": 1.53, "asymmetry": 0.0, "isotope": "67Zn", "quadrupole_coupling_size_MHz": 4.5, "highest_NQR_line_MHz": 1.35}}}, "ground_state": {"method": "r²SCAN", "program": "dft", "energy_above_hull_meV_per_atom": 72, "magnetic_order": "antiferromagnetic"}, "notes_on_the_results": {"notes": ["By Löwdin's projections, Cu's d orbitals hold 9.75 electrons, and dxy + dx²−y² − (dxz + dyz)/2 − dz² is +0.01, with z along the axis of Vzz. These counts move charge from anions to cations, so they compare only between sites with like neighbours, and to about 0.03 electron. A positive imbalance makes Vzz more positive, but uneven p orbitals, which aren't counted, often outweigh it.", "At Sc, Mn, Zn1 and Zn2, a coarser mesh of k-points may change the gradient by up to a quarter, or by 0.04 × 10²¹ V/m² where it is small."]}, "run_times": {"this_property": ["r²SCAN single point with electric field gradients, 2 runs (16 atoms, spin-polarised): 20 s (384 k-points) and 25 s (864 k-points) on 16 vCPUs.", "r²SCAN single point (16 atoms, 384 k-points, spin-polarised): 24 s on 16 vCPUs (Intel Xeon).", "Together these used 18 vCPU-minutes."]}}